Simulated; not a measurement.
{"formula": "CsB3O5", "space_group": "P2_12_12_1", "property": "relaxed structure and ground state", "method": {"name": "r²SCAN+rVV10", "program": "dft", "in_general": "The crystal is relaxed with density functional theory in a plane-wave PAW code, using r²SCAN+rVV10, with spin. That is r²SCAN, a meta-GGA functional, with the nonlocal rVV10 term for dispersion forces. DFT starts from a learned potential's guess (PET-MAD or PET-OMat) where that lies near the starting structure, and from the starting structure too where the guess goes far. A few collinear magnetic orders are tried wherever a moment survives, and the relaxation keeps the starting symmetry unless such an order lowers it. All this is at 0 K, for perfectly ordered crystals, without zero-point energy, spin–orbit coupling or a Hubbard U."}, "structure": {"cell": {"a": 6.545, "b": 8.54, "c": 8.403}, "sites": [["Cs", "4a", 0.0393, 0.245, 0.1306], ["B", "4a", 0.0249, 0.9244, 0.8127], ["B", "4a", 0.083, 0.149, 0.651], ["B", "4a", 0.227, 0.6311, 0.0283], ["O", "4a", 0.0235, 0.774, 0.76], ["O", "4a", 0.0664, 0.5673, 0.951], ["O", "4a", 0.1284, 0.4754, 0.5841], ["O", "4a", 0.1653, 0.0309, 0.7595], ["O", "4a", 0.2534, 0.2134, 0.5578]], "relaxed_in": "r²SCAN+rVV10", "starting_structure": "a measured one from the Crystallography Open Database", "before_relaxation": {"space_group": "P2_12_12_1", "cell": {"a": 6.213, "b": 8.521, "c": 9.17}, "sites": [["Cs", "4a", 0.0196, 0.2412, 0.1293], ["B", "4a", 0.0288, 0.9247, 0.8051], ["B", "4a", 0.0755, 0.149, 0.6477], ["B", "4a", 0.2342, 0.629, 0.0306], ["O", "4a", 0.0376, 0.772, 0.7672], ["O", "4a", 0.0857, 0.5656, 0.9435], ["O", "4a", 0.127, 0.4786, 0.5974], ["O", "4a", 0.1679, 0.0306, 0.7449], ["O", "4a", 0.248, 0.2147, 0.5589]]}}, "values": {"volume_Å3_per_atom": 13.05, "density_g_per_cm3": 3.47, "formation_energy_eV_per_atom": -2.627, "cohesive_energy_eV_per_atom": 6.4, "band_gap_eV": 6.1, "least_direct_gap_eV": 6.1, "magnetic_order": "none"}, "measured": ["Measured at an unlisted temperature: a = 6.213 Å, b = 8.521 Å and c = 9.170 Å (Krogh-Moe, Acta Crystallographica B, 1974; COD 2105428). The relaxed volume is 3.2% smaller. In the measured cell, the relaxed fractional coordinates put every atom within 0.14 Å of its measured place."], "notes_on_the_results": {"notes": ["Relaxed CsB₃O₅: space group P2_12_12_1, 36 atoms in the primitive cell, 13.05 Å³ per atom, 3.47 g/cm³", "Neighbours: Cs has 8 O at 3.07 to 3.32 Å [1 more O at 3.71 Å]. B1 and B3 have 3 O at 1.35 to 1.40 Å. B2 has 4 O (1 at 1.46, 1 at 1.47 and 2 at 1.48 Å). O1, O3 and O4 have 2 B at 1.36 to 1.48 Å (114 to 121° apart) and 2 Cs at 3.07 to 3.32 Å. O2 and O5 have 2 B at 1.35 to 1.48 Å (122 to 127° apart) and 1 Cs at 3.14 to 3.24 Å. The shortest Cs–B distance is 3.49 Å and Cs–Cs 3.94 Å.", "Formation energy: −2.627 eV per atom, from bcc Cs (space group Im-3m), α-rhombohedral B (space group R-3m) and O₂ molecules.", "Magnetism: no moments survive from a start with parallel spins.", "Band gap (r²SCAN+rVV10): 6.10 eV, direct, at Γ."]}, "run_times": {"this_calculation": ["The learned potential PET-MAD, first guess at the structure, which DFT may not use (36 atoms): 16 s on 4 vCPUs (Intel Xeon).", "r²SCAN+rVV10 single point, 2 runs (36 atoms): 18 s (96 k-points) and 19 s (24 k-points, spin-polarised) on 16 vCPUs (Intel Xeon).", "r²SCAN+rVV10 relaxation, 2 runs (36 atoms, 24 k-points): 7 s (2 steps) and 16 s (11 steps) on 16 vCPUs (AMD EPYC).", "r²SCAN+rVV10 single point with band energies, 2 runs (36 atoms, 24 k-points): 7 s (bands at 4 k-points) and 46 s (bands at 57 k-points) on 16 vCPUs.", "Together these used 31 vCPU-minutes."]}}